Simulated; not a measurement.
{"formula": "Sr2LaMn2O7", "space_group": "I4/mmm", "property": "magnetic ground state among collinear orders", "method": {"name": "r²SCAN+U (U = 1.7 eV on Mn)", "program": "dft", "known_error": "On oxides and halides with a U in our tests, it told rightly whether a magnet has a net moment or is an antiferromagnet in 158 of 184, missed measured ordered moments by 0.3 μB on average, and gave an order to 10 of 11 that really have none. Its competing phases and elements may have used one too. Put on one zero, their energies agreed within 0.13 meV per atom in nine of ten, but about one magnetic run in fifty ended in another state."}, "notes": ["The moments are spins alone, and a site's is that within a sphere whose radius is about 0.4 of its atom's shortest bond.", "The polarisation is averaged over about 0.1 eV."], "caution": "Some of these results are doubtful; see the notes after them.", "values": {"magnetic_order": "ferromagnetic", "kind_of_order_is_decided_in_this_method": false, "net_moment_μB_per_formula_unit": 7.0, "magnetisation_T": 0.54, "site_moments_μB": {"Mn": 3.05}, "spin_polarisation_at_fermi_level_percent": 100, "whole_band_gap_of_the_insulating_spin_eV": 3.25, "list_of_orders": [{"order": "spins opposed in none of the Mn–Mn pairs at 3.87 Å, all at 3.92 Å and none at 6.67 Å", "energy_meV_per_magnetic_atom": -1.2}, {"order": "parallel spins", "energy_meV_per_magnetic_atom": 0}, {"order": "spins opposed in none of the Mn–Mn pairs at 3.87 Å, none at 3.92 Å and all at 6.67 Å", "energy_meV_per_magnetic_atom": 0.3}, {"order": "spins opposed in none of the Mn–Mn pairs at 3.87 Å, all at 3.92 Å and all at 6.67 Å", "energy_meV_per_magnetic_atom": 0.9}, {"order": "spins opposed in all of the Mn–Mn pairs at 3.87 Å, all at 3.92 Å and half at 6.67 Å", "energy_meV_per_magnetic_atom": 320}]}, "measured": ["Measured: ordered moment 2.63 μB (bilayer Ruddlesden-Popper, tetragonal, type-A AFM, for Mn, 20 K, single crystal neutron diffraction)."], "structure": {"cell": {"a": 3.874, "c": 20.016}, "sites": [["Sr", "4e", 0, 0, 0.1834], ["La", "2a", 0, 0, 0], ["Mn", "4e", 0, 0, 0.402], ["O", "2b", 0, 0, 0.5], ["O", "4e", 0, 0, 0.3068], ["O", "8g", 0, 0.5, 0.0921]], "relaxed_in": "r²SCAN+U (U = 1.7 eV on Mn)", "starting_structure": "a calculated one from the Alexandria database"}, "ground_state": {"method": "r²SCAN+U", "program": "dft", "energy_above_hull_meV_per_atom": 0}, "notes_on_the_results": {"notes": ["By their coarse meshes of k-points, the list's energies can be several meV off.", "The magnetic order is undecided, since the lowest states are too close to rank with confidence. One of them has opposed spins and no net moment, and the values are for another. The pairs that O bridges at over 140° are Mn–O–Mn at 3.87 Å (173°) and 3.92 Å (180°).", "This is the lowest state found from nine collinear starts. The list's distances and energies, per Mn, are from rougher runs with fewer k-points, on the structure relaxed from parallel spins. With the two compared states relaxed and with the full k-points, the best other state lies 1.6 meV per Mn higher. The list leaves out further states, from +86 up.", "The Mn ions lie on a symmetry axis and, by a rough count from the net moment, may have their d level partly filled, and no run started from a Jahn–Teller distortion that alternates from ion to ion. So r²SCAN+U could have missed a gap that needs such a distortion, or an order of the orbitals or charges.", "The electrons with a U may settle in several states, and this is the lowest that a search found in this cell.", "It is a half-metal, with its gap in the minority spin.", "The crystal comes out as a metal with its U, which suits insulators: a U favours moments, and an order of charges or orbitals that would open a gap can be missed."]}}